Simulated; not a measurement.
{"property": "migration barrier, by several methods", "host": "Y2O3", "host_structure": "bixbyite", "defect": "interstitial Na", "charge": 1, "unpaired_electrons": 0, "definition": "The highest point of the lowest path that was found on which the guest can travel without end in at least one direction, counted from the defect's lowest form (a form is a relaxed local minimum), at a fixed charge and spin. As for diffusion in equilibrium, the path needn't pass through that form, though a guest that starts there has to get out of it first. The guest may take a host atom's site while that atom stays beside it (within 3.3 Å for the lowest form, unless the path has a lower one, and about 4.7 Å on the way, or 0.3 Å more in the larger cell). It leaves out the energy to form the defect, and any trapping at others. That path is r²SCAN's, for travel in all three dimensions. Only this charge was tried. It needn't be the stable one at a given Fermi level.", "in_every_method": "The structures are r²SCAN's, in fixed supercells on the host's r²SCAN lattice, and the other methods' values are at those. A method shares the doubts of those that it builds on. There is no zero-point, thermal or spin–orbit term, and the two functionals have no added dispersion term. The values are for supercells with no spin polarisation, and a state with opposite moments on two parts of the defect can be lower. A charged cell has a uniform background, and no correction, which would nearly cancel in a barrier.", "check_against_measurements": "The only measured barriers of interstitials in oxides were of H, Li and He in TiO₂, SnO₂ and In₂O₃. The methods agreed far better with each other than with those. The search can miss a lower form or path, which no later method would mend, and a measured barrier can include trapping or be along a harder direction.", "methods": [{"method": "r²SCAN", "program": "dft", "how": "Plane-wave PAW DFT, on the host's r²SCAN lattice, with the supercell fixed and all atoms free. Forms were relaxed from many starts and joined by climbing-image elastic bands, in r²SCAN at 420 eV, in 80 sites with one mean-value k-point. The search then went on from its low forms and hops in 320 sites with the Γ point. In all it took 78 relaxations and 19 bands in r²SCAN. r²SCAN's barrier is from single points on the deciding structures, at 520 eV with one mean-value k-point. Those runs were made earlier, and aren't among the times below.", "known_error": "It missed 5 measured barriers in oxides by 0.42 eV on average (at worst 1.16 too low).", "barrier_eV": 1.11}, {"method": "HSE06", "program": "dft", "how": "r²SCAN's value, plus the change from r²SCAN to HSE06 in self-consistent single points, in 80 sites at 520 eV with one mean-value k-point.", "known_error": "It missed 5 measured barriers in oxides by 0.44 eV on average (at worst 1.17 too low).", "barrier_eV": 1.08}, {"method": "RPA+ on r²SCAN's orbitals", "program": "dft", "how": "r²SCAN's value, plus the change from r²SCAN to exact exchange with random-phase correlation and a local short-range correction, evaluated once on r²SCAN's orbitals. That is for the whole cell of 80 sites at 500 eV, without the cores' correlation, at the one k-point (½, ½, 0).", "known_error": "It missed 5 measured barriers in oxides by 0.47 eV on average (at worst 1.16 too low). Another k-point moved its change by up to 0.24 eV in a test with a small gap, and by 0.03 or less in four others.", "barrier_eV": 1.14, "each_run_with_its_scf": ["14.7 minutes on 32 vCPUs, with 19 GiB", "15.7 minutes on 32 vCPUs, with 19 GiB"]}, {"method": "RPA+ on HSE06's orbitals", "program": "dft", "how": "HSE06's value, plus the change from HSE06 to exact exchange with random-phase correlation and a local short-range correction, evaluated once on HSE06's orbitals. That is for the whole cell of 80 sites at 500 eV, without the cores' correlation, at the one k-point (½, ½, 0).", "known_error": "It missed 5 measured barriers in oxides by 0.47 eV on average (at worst 1.16 too low). Other k-points moved its change by up to 0.05 eV in five hops in Si and Ge.", "barrier_eV": 1.13, "each_run_with_its_scf": ["18.8 minutes on 32 vCPUs, with 22 GiB", "21.8 minutes on 32 vCPUs, with 22 GiB"]}, {"method": "CCSD(T) embedded in RPA+", "program": "dft", "how": "The value in RPA+ on HSE06's orbitals, plus the change when coupled cluster with singles, doubles and perturbative triples replaces it for 72 electrons on and around 1 Na and 8 O, in the same cell and at the same k-point. It keeps about 8 to 11 virtual natural orbitals for each occupied one, with an MP2 correction for more. The rest of the crystal stays in RPA+.", "known_error": "It missed 5 measured barriers in oxides by 0.46 eV on average (at worst 1.13 too low). A larger region or more virtual orbitals moved it by up to 0.03 eV in five simple closed-shell hops.", "barrier_eV": 1.12, "each_run_with_its_scf_and_rpa": ["80.3 minutes on 32 vCPUs, with 38 GiB", "76.8 minutes on 32 vCPUs, with 38 GiB"]}], "warnings_in_those_runs": {"correlation_precision": "With these settings, the correlated method runs partly below double precision."}, "structures": {"about": "r²SCAN's places in the smaller cell, in Å, of the atoms near the change, at the minimum and then at the saddle, where like atoms are paired by nearness. The saddle needn't lie beside the minimum, so the arrows needn't show a single hop, and an atom's periodic image may be nearer to the guest than the place that is shown. A star marks CCSD(T)'s region.", "unit_cell_ang": [[10.609, 0.0, 0.0], [0.0, 10.609, 0.0], [0.0, 0.0, 10.609]], "supercell_ang": [[0.0, 10.609, 0.0], [10.609, 0.0, 0.0], [0.0, 0.0, -10.609]], "atoms": ["Na* 0.00 0.00 0.00 → -2.04 0.61 2.04", "O* -1.27 1.15 3.71 → -1.20 1.17 3.79", "O* -1.27 -1.12 1.56 → -1.21 -1.20 1.60", "O* -3.71 1.28 1.15 → -3.75 1.32 1.12", "O* -1.12 -1.56 -1.28 → -1.19 -1.63 -1.29", "O* 1.12 1.56 1.27 → 1.14 1.59 1.30", "O* -1.56 1.27 -1.12 → -1.63 1.25 -1.14", "O* 1.28 1.12 -1.56 → 1.26 1.16 -1.59", "O* 1.56 -1.27 1.12 → 1.65 -1.28 1.18", "Y -2.77 -0.35 -0.02 → -2.75 -0.43 -0.21", "Y -2.65 2.65 2.65 → -2.82 2.96 2.79", "Y 0.35 -0.02 2.77 → 0.51 -0.05 2.72", "Y -0.02 -2.77 0.35 → 0.02 -2.65 0.34", "Y 0.02 2.77 -0.35 → -0.02 2.64 -0.32", "Y -0.35 0.02 -2.77 → -0.33 0.00 -2.66", "Y 2.77 0.35 0.02 → 2.65 0.34 -0.01", "O -4.14 1.62 4.03 → -4.13 1.62 4.02", "Y -4.96 0.01 2.67 → -5.01 0.02 2.63", "O -4.17 -1.61 1.27 → -4.13 -1.58 1.22", "O -3.70 -1.27 4.14 → -3.66 -1.24 4.08", "O -1.15 3.71 1.27 → -1.23 3.66 1.33"]}, "run_times": ["r²SCAN single point, in the DFT code, 2 runs (81 atoms): 10 to 12 s each on 16 vCPUs (AMD EPYC).", "HSE06 single point, in the DFT code, 2 runs (81 atoms): 44 to 45 s each on 16 vCPUs (AMD EPYC).", "RPA+ single point on r²SCAN's orbitals, in the DFT code, 2 runs (81 atoms): 884 to 944 s each on 32 vCPUs (AMD EPYC).", "RPA+ single point on HSE06's orbitals, in the DFT code, 2 runs (81 atoms): 1,132 to 1,311 s each on 32 vCPUs (AMD EPYC).", "CCSD(T) within RPA+ single point on HSE06's orbitals, in the DFT code, 2 runs (81 atoms): 4,609 to 4,818 s each on 32 vCPUs (AMD EPYC)."]}